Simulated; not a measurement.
{"formula": "La6RuSb2", "space_group": "P-62m", "property": "magnetic moments under pressure", "method": {"name": "r²SCAN+rVV10, from cells of slightly less and more volume with the shape and atoms relaxed, at 0 K", "program": "dft", "known_error": "In our tests of r²SCAN on three strongly magnetic metals, the net moment's fall with pressure was within 12% of the measured one in two of them, but three times too small in YFe₂, and in 29 crystals whose d ln m/d ln V was 1 or more, another meta-GGA found no magnetic order in half, and typically differed by a factor of two in the rest."}, "notes": ["The values leave out spin–orbit coupling.", "The remaining notes are on the crystal's structure and ground state.", "r²SCAN+rVV10 can give a metal moments that are too large, or that the real one lacks, and can choose the wrong order."], "caution": "Some of these results are doubtful; see the notes after them.", "structure": {"cell": {"a": 8.699, "c": 4.23}, "sites": [["La", "3f", 0.4109, 0, 0], ["La", "3g", 0.7653, 0, 0.5], ["Ru", "1a", 0, 0, 0], ["Sb", "2d", "1/3", "2/3", 0.5]], "relaxed_in": "r²SCAN+rVV10", "starting_structure": "a calculated one from the Alexandria database"}, "values": {"log_moment_slope_with_log_volume": 2.22, "hydrostatic_bulk_modulus_GPa": 50.3}, "ground_state": {"method": "r²SCAN+rVV10", "program": "dft", "energy_above_hull_meV_per_atom": 56, "magnetic_order": "ferromagnetic"}, "notes_on_the_results": {"notes": ["With 2% less and more volume (steps of 0.02 in ln V), and the shape and atoms relaxed, in the same magnetic order, the pressure changes by +1.04 and −0.97 GPa, which is a bulk modulus of 50.3 GPa. Each 1% of volume changes a by 0.32% and c by 0.36%.", "The integral of the spin density's size, which is 0.36 μB per atom, changes by −4.69% when squeezed and by +4.18% when stretched, so d ln m/d ln V is 2.22. The net moment changes by −0.096 and +0.081 μB per formula unit.", "Its elastic constants didn't settle whether the structure is mechanically stable, and these results are for it with its symmetry kept.", "The remaining notes are on the crystal's structure and ground state.", "In its magnetic order, a distortion strains the crystal by up to 0.6% and shifts atoms by up to 0.06 Å, which is averaged out in the structure that is given."]}, "run_times": {"this_property": ["r²SCAN+rVV10 relaxation in a fixed cell, 6 runs (9 atoms, 360 k-points, spin-polarised): from 2.3 min (4 steps) to 4.6 min (5 steps) on 16 vCPUs (Intel Xeon), summing to 20 min."]}}